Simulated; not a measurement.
{"material": "amorphous Sn₄₅Al₃₅Zn₂₀ oxide", "family": "amorphous oxide semiconductors", "design": {"base": "Sn", "second": "Al", "second_percent": 35, "third": "Zn", "third_percent": 20, "fourth": null, "fourth_percent": 0}, "nominal_atomic_percent": {"Al": 13.33, "O": 61.9, "Sn": 17.14, "Zn": 7.62}, "method": "One cell of this glass, which learned potentials quenched from the melt and DFT then relaxed. One cell's values scatter about the glass's. Springs kept the hot anions from pairing. So fast a quench leaves more disorder than a real glass has, and the composition may really crystallise or unmix. VASP then calculated the cells in r²SCAN+rVV10 at one k-point, without spin. A cell counts as relaxed if no force is over 0.15 eV/Å. A learned potential proposes how the ions follow a strain or a field, and directions in which it slides are pinned. That can leave one cell's modulus a fifth too high. The moduli are Voigt's averages, an upper bound. Neighbours are counted within 1.32 times the cation's usual distance to its three nearest anions, and their means are over the cations. The mean bond length averages each kind of bond's median. The formation energy is from the elements' crystals and molecules, whose runs had their own cutoff and k-meshes, with no correction. The electrons' responses are plain r²SCAN's. The spectrum is of independent electrons on a finer mesh, with the empty bands raised by HSE06's shift. Tauc's line is fitted where α is 30,000 to 200,000 per cm, and no gap is given where it ends well below the cells' lowest transitions. The index is at 633 nm, from ε∞ in a finite field, with that spectrum's dispersion.", "check_against_measurements": {"summary": "Against measurements on dense films and bulk glasses of oxides and oxynitrides, this method's mean error, and its root-mean-square error in a change, were: density 1% low and 5% (45 cases); Young's modulus 18% low and 21% (29 cases); index 1% high and 3% (34 cases); dielectric constant κ 3% low and 37% (76 cases); Tauc gap 13% low and 23% (31 cases, and 1 with no value). Over amorphous materials of all sorts, they were 1% high and 2% for 50 bond lengths, and 1% high and 13% for 53 coordination numbers. No formation energy or thermal conductivity was compared.", "properties": {"density": {"bar": "met", "least_change_taken_as_resolved": "12%"}, "Young's modulus": {"bar": "missed, with an error in a change of 21% (23% among films), against a bar of 11% and 64% for predicting no change", "least_change_taken_as_resolved": "26%"}, "refractive index": {"bar": "missed, with an error in a change of 4.1% among films, against a bar of 3.5% and 19% for predicting no change", "least_change_taken_as_resolved": "7%"}, "dielectric constant κ": {"bar": "missed, with an error in a change of 37% (45% among films), against a bar of 15% and 90% for predicting no change", "least_change_taken_as_resolved": "57%"}, "mean bond length": {"bar": "missed, with an error in a change of 2.7% among films, against a bar of 2% and 22% for predicting no change", "least_change_taken_as_resolved": "4%"}, "mean coordination number": {"bar": "missed, with an error in a change of 13% (15% among films), against a bar of 10% and 69% for predicting no change", "least_change_taken_as_resolved": "17%"}}}, "atoms_in_the_cell": {"Al": 14, "O": 63, "Sn": 17, "Zn": 8}, "density_g_per_cm3": 5.486, "youngs_modulus_gpa": 140.823, "mean_coordination": 5.205, "mean_bond_length_angstrom": 1.976, "formation_energy_ev_per_atom": -2.203, "static_dielectric_constant": 13.053, "refractive_index": 1.939, "bulk_modulus_gpa": 127.158, "shear_modulus_gpa": 53.528, "electronic_dielectric_constant": 3.632, "hse06_gap_between_levels_at_gamma_ev": 3.089, "failures": [], "structure_from_the_learned_potential": {"cubic_cell_side_angstrom": 10.61, "positions_angstrom": {"Al": [[1.888, 1.643, 1.35], [1.349, 8.467, 7.013], [9.09, 0.591, 9.501], [10.438, 8.274, 9.66], [5.934, 2.177, 4.276], [2.977, 7.913, 9.576], [8.782, 5.08, 2.824], [0.936, 5.958, 4.995], [8.533, 6.065, 0.276], [4.056, 5.837, 0.233], [6.281, 3.841, 6.556], [3.223, 3.477, 5.453], [0.63, 2.42, 9.156], [0.22, 7.128, 2.231]], "O": [[10.088, 6.548, 9.469], [2.034, 4.503, 4.598], [1.357, 8.294, 8.803], [6.675, 2.03, 0.602], [1.271, 1.114, 10.334], [7.128, 2.44, 5.526], [4.651, 4.277, 10.337], [9.082, 0.335, 3.225], [8.571, 0.069, 6.125], [1.985, 7.011, 6.134], [2.157, 2.1, 7.904], [7.863, 8.498, 5.126], [6.101, 0.534, 3.636], [4.232, 1.783, 9.802], [9.136, 6.616, 1.907], [0.828, 10.468, 4.858], [5.601, 3.286, 2.824], [8.604, 3.277, 2.644], [9.537, 2.249, 10.043], [1.617, 7.011, 3.528], [7.756, 7.553, 10.301], [5.53, 3.21, 7.994], [2.673, 6.13, 9.75], [1.497, 0.032, 2.104], [10.364, 1.262, 7.953], [9.371, 9.478, 8.944], [0.146, 4.135, 8.449], [3.202, 4.53, 6.966], [4.966, 3.41, 5.267], [1.966, 3.525, 9.948], [8.781, 0.046, 0.61], [9.708, 4.625, 0.504], [5.977, 9.799, 1.043], [8.167, 6.98, 7.428], [5.164, 7.014, 10.167], [3.689, 1.034, 1.64], [6.4, 8.751, 8.017], [5.801, 5.703, 7.036], [3.771, 9.356, 3.223], [4.745, 8.367, 5.598], [1.254, 5.79, 1.377], [2.664, 1.824, 5.069], [10.077, 5.865, 6.04], [3.185, 7.95, 0.996], [10.267, 2.303, 5.542], [4.336, 5.99, 4.429], [4.105, 5.634, 1.968], [3.65, 9.598, 9.721], [8.087, 3.924, 7.078], [7.258, 5.076, 1.412], [5.77, 7.499, 2.791], [3.828, 7.696, 7.964], [7.751, 1.033, 8.408], [2.332, 9.988, 7.025], [7.547, 5.388, 4.132], [10.265, 8.657, 6.476], [4.899, 0.685, 7.226], [10.438, 5.235, 3.581], [0.578, 2.492, 2.321], [7.804, 5.169, 9.39], [0.228, 8.377, 0.748], [2.867, 3.212, 1.774], [10.208, 8.569, 3.171]], "Sn": [[4.532, 9.45, 7.262], [8.267, 9.05, 7.274], [8.667, 1.977, 6.769], [8.28, 3.223, 0.644], [6.559, 6.746, 8.748], [9.605, 9.616, 4.731], [10.263, 10.049, 1.761], [1.227, 1.133, 6.356], [9.287, 5.306, 7.846], [3.998, 6.451, 6.361], [4.746, 2.697, 1.028], [1.425, 4.249, 2.684], [3.66, 3.443, 8.679], [4.03, 9.781, 1.144], [0.884, 5.184, 10.098], [3.543, 7.339, 3.029], [5.858, 5.362, 3.031]], "Zn": [[9.787, 2.154, 3.669], [2.487, 0.115, 3.843], [5.908, 1.425, 8.701], [7.185, 0.447, 1.927], [2.732, 0.552, 9.116], [8.339, 6.629, 5.354], [5.897, 9.2, 4.176], [6.479, 7.967, 1.004]]}}, "structure_relaxed_by_dft": {"cubic_cell_side_angstrom": 10.593, "positions_angstrom": {"Al": [[1.891, 1.637, 1.349], [1.334, 8.456, 6.995], [9.08, 0.593, 9.477], [10.406, 8.258, 9.644], [5.922, 2.177, 4.264], [2.955, 7.903, 9.562], [8.769, 5.062, 2.822], [0.932, 5.949, 4.992], [8.529, 6.055, 0.283], [4.046, 5.841, 0.239], [6.268, 3.838, 6.542], [3.217, 3.475, 5.45], [0.624, 2.415, 9.142], [0.224, 7.129, 2.225]], "O": [[10.073, 6.532, 9.452], [2.041, 4.504, 4.592], [1.343, 8.28, 8.785], [6.658, 2.028, 0.579], [1.256, 1.096, 10.318], [7.114, 2.438, 5.516], [4.633, 4.278, 10.324], [9.055, 0.337, 3.211], [8.544, 0.072, 6.106], [1.977, 7.003, 6.125], [2.147, 2.106, 7.891], [7.834, 8.483, 5.106], [6.085, 0.532, 3.637], [4.213, 1.775, 9.787], [9.128, 6.605, 1.909], [0.819, 10.451, 4.851], [5.595, 3.282, 2.815], [8.583, 3.261, 2.622], [9.517, 2.256, 10.017], [1.608, 7.006, 3.524], [7.765, 7.542, 10.274], [5.509, 3.202, 7.974], [2.667, 6.115, 9.725], [1.51, 0.025, 2.103], [10.346, 1.257, 7.94], [9.359, 9.467, 8.921], [0.157, 4.128, 8.43], [3.194, 4.532, 6.959], [4.958, 3.418, 5.251], [1.953, 3.506, 9.948], [8.776, 0.053, 0.599], [9.704, 4.619, 0.515], [5.987, 9.788, 1.03], [8.154, 6.967, 7.419], [5.17, 7.001, 10.159], [3.687, 1.028, 1.636], [6.387, 8.739, 8.007], [5.794, 5.691, 7.026], [3.771, 9.336, 3.212], [4.735, 8.356, 5.596], [1.256, 5.789, 1.379], [2.658, 1.823, 5.06], [10.066, 5.859, 6.038], [3.181, 7.922, 0.979], [10.252, 2.312, 5.536], [4.336, 5.989, 4.424], [4.088, 5.62, 1.971], [3.647, 9.58, 9.701], [8.067, 3.922, 7.074], [7.249, 5.073, 1.41], [5.772, 7.481, 2.782], [3.826, 7.679, 7.966], [7.736, 1.027, 8.391], [2.318, 9.974, 7.02], [7.531, 5.366, 4.131], [10.237, 8.64, 6.457], [4.902, 0.687, 7.209], [10.418, 5.211, 3.585], [0.578, 2.48, 2.314], [7.798, 5.139, 9.391], [0.235, 8.366, 0.743], [2.867, 3.204, 1.777], [10.187, 8.562, 3.159]], "Sn": [[4.527, 9.437, 7.265], [8.244, 9.038, 7.259], [8.646, 1.976, 6.755], [8.251, 3.234, 0.619], [6.553, 6.727, 8.737], [9.577, 9.602, 4.716], [10.258, 10.049, 1.752], [1.22, 1.131, 6.345], [9.276, 5.295, 7.834], [3.994, 6.446, 6.354], [4.74, 2.692, 1.024], [1.423, 4.241, 2.683], [3.648, 3.44, 8.669], [4.039, 9.76, 1.139], [0.884, 5.174, 10.089], [3.533, 7.327, 3.027], [5.846, 5.355, 3.03]], "Zn": [[9.764, 2.157, 3.667], [2.496, 0.113, 3.849], [5.902, 1.425, 8.711], [7.19, 0.45, 1.937], [2.712, 0.538, 9.085], [8.316, 6.612, 5.349], [5.916, 9.169, 4.177], [6.491, 7.95, 1.003]]}}, "run_times": ["melt and quench on the learned potential PET-MAD-S 1.6 (with VASP's single points, to correct its pressure), 6 runs (95 to 102 atoms): 2,345 to 5,993 s each on 16 vCPUs (AMD EPYC, Intel Xeon).", "r²SCAN+rVV10 relaxation in VASP, 6 runs (95 to 102 atoms): 569 to 2,147 s each on 16 vCPUs (AMD EPYC).", "r²SCAN response to a field in VASP, 4 runs (95 to 102 atoms): 1,137 to 2,718 s each on 16 vCPUs (AMD EPYC, Intel Xeon).", "r²SCAN+rVV10 force constants in VASP, 4 runs (95 to 102 atoms): 1,205 to 1,869 s each on 16 vCPUs (AMD EPYC).", "r²SCAN+rVV10 elastic constants in VASP, 6 runs (95 to 102 atoms): 1,687 to 3,046 s each on 16 vCPUs (AMD EPYC).", "HSE06 levels in VASP, 4 runs (95 to 102 atoms): 169 to 297 s each on 16 vCPUs (AMD EPYC, Intel Xeon).", "r²SCAN optical spectrum in VASP, 4 runs (95 to 102 atoms): 1,223 to 1,544 s each on 16 vCPUs (AMD EPYC, Intel Xeon)."]}